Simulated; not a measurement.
{"series": "Core levels of the products of the adsorption of the hydrides of Ge, As, Se and Br on bare Ge(100), with buckled dimers (p(2×2))", "what_changes": "the element", "about": "These values are gathered from the members' own records, and the series may have further members that aren't given here. A pair of members is compared in the methods that have both. The methods disagree on it if two put it in opposite orders, each by more than any stated margin, and it's otherwise too close to tell if one is within that margin. Signs are counted likewise. A percentage is null where the mean size is within the margin. Agreement between methods doesn't show that they're right.", "quantities": [{"quantity": "shift of the named atom's line from the free molecule's, in eV", "methods_and_checks": ["Plane-wave PAW DFT in VASP 6.6.1, as the difference of total energies with and without a core hole, corrected on a surface for the hole's periodic images. Each functional takes the same structure, which r²SCAN+rVV10 in our DFT code relaxed, mostly from a learned potential's proposal. Each element's binding energies are tied to one measured line, so the functionals' agreement on their size shows little, and it's their changes between members that test them. The runs have a frozen core, and on our test molecules r²SCAN's 2p shifts of Al, Si, P and S were on average 6 to 7% larger than all-electron PySCF's, by up to 0.6 eV, and some metals' were off by as large a share or more. A small shift whose initial- and final-state parts nearly cancel can be off by a larger one. A member with unlike atoms of an element gives the sort that its note names. Unless the quantity names an element, that atom can be of another element from one member to the next, as the one that binds comes first. Outside metals each face has its own zero, its vacuum level, so a change of binding energy between faces includes that of their potentials, and spectra wouldn't show it as it stands. Members can differ in their site and coverage, and their own records have the known errors."], "members": [{"member": "GeH4", "note": "3d5/2 of Ge in GeH3, bonded to 3 H, and to Ge of the surface; counted from free GeH4's Ge bonded to 4 H; its own record has a doubt; its sort is unchecked against measurements", "r²SCAN": -2.03, "HSE06": -2.01, "PBEsol": -2.11}, {"member": "AsH3", "note": "3d5/2 of As in AsH2, bonded to 2 H, and to Ge of the surface; counted from free AsH3's As bonded to 3 H; its own record has a doubt; its sort is unchecked against measurements", "r²SCAN": -2.86, "HSE06": -2.88, "PBEsol": -2.86}, {"member": "H2Se", "note": "3d5/2 of Se in HSe, bonded to H, and to Ge of the surface; counted from free H2Se's Se bonded to 2 H; its own record has a doubt; its sort is unchecked against measurements", "r²SCAN": -3.43, "HSE06": -3.47, "PBEsol": -3.42}, {"member": "HBr", "note": "3d5/2 of Br, bonded to Ge of the surface; counted from free HBr's Br bonded to H; its sort is unchecked against measurements", "r²SCAN": -3.94, "HSE06": -3.98, "PBEsol": -3.94}], "agreement": {"margin": 0.1, "all methods": {"on_each_member's_sign": {"agree": 4, "disagree": 0}, "on_each_pair's_order": {"agree": 6, "disagree": 0}}, "HSE06 against r²SCAN": {"on_each_member's_sign": {"agree": 4, "disagree": 0}, "on_each_pair's_order": {"agree": 6, "disagree": 0}, "mean_difference": -0.02, "mean_absolute_difference_as_percent_of_the_mean_size": 1.0, "mean_absolute_difference_in_changes_between_members_as_percent_of_their_mean_size": 3.2}, "PBEsol against r²SCAN": {"on_each_member's_sign": {"agree": 4, "disagree": 0}, "on_each_pair's_order": {"agree": 6, "disagree": 0}, "mean_difference": -0.0175, "mean_absolute_difference_as_percent_of_the_mean_size": 0.7, "mean_absolute_difference_in_changes_between_members_as_percent_of_their_mean_size": 4.3}}}, {"quantity": "shift from the substrate's own line, of a surface atom that the species has changed, in eV", "methods_and_checks": ["Plane-wave PAW DFT in VASP 6.6.1, as the difference of total energies with and without a core hole, corrected on a surface for the hole's periodic images. Each functional takes the same structure, which r²SCAN+rVV10 in our DFT code relaxed, mostly from a learned potential's proposal. Each element's binding energies are tied to one measured line, so the functionals' agreement on their size shows little, and it's their changes between members that test them. The runs have a frozen core, and on our test molecules r²SCAN's 2p shifts of Al, Si, P and S were on average 6 to 7% larger than all-electron PySCF's, by up to 0.6 eV, and some metals' were off by as large a share or more. A small shift whose initial- and final-state parts nearly cancel can be off by a larger one. A member with unlike atoms of an element gives the sort that its note names. Unless the quantity names an element, that atom can be of another element from one member to the next, as the one that binds comes first. Outside metals each face has its own zero, its vacuum level, so a change of binding energy between faces includes that of their potentials, and spectra wouldn't show it as it stands. Members can differ in their site and coverage, and their own records have the known errors."], "members": [{"member": "GeH4", "note": "3d5/2 of surface Ge bonded to 3 Ge, and to Ge of the species; its own record has a doubt; its sort is unchecked against measurements", "r²SCAN": 0.22, "HSE06": 0.27, "PBEsol": 0.18}, {"member": "AsH3", "note": "3d5/2 of surface Ge bonded to 3 Ge, and to As of the species; its own record has a doubt; its sort is unchecked against measurements", "r²SCAN": -0.28, "HSE06": -0.27, "PBEsol": -0.24}, {"member": "H2Se", "note": "3d5/2 of surface Ge bonded to 3 Ge, and to Se of the species; its own record has a doubt; its sort is unchecked against measurements", "r²SCAN": -0.03, "HSE06": -0.03, "PBEsol": -0.02}, {"member": "HBr", "note": "3d5/2 of surface Ge bonded to 3 Ge, and to Br of the species; its sort is unchecked against measurements", "r²SCAN": 0.37, "HSE06": 0.4, "PBEsol": 0.34}], "agreement": {"margin": 0.1, "all methods": {"on_each_member's_sign": {"agree": 3, "disagree": 0, "too_close_to_tell": 1}, "on_each_pair's_order": {"agree": 6, "disagree": 0}}, "HSE06 against r²SCAN": {"on_each_member's_sign": {"agree": 3, "disagree": 0, "too_close_to_tell": 1}, "on_each_pair's_order": {"agree": 6, "disagree": 0}, "mean_difference": 0.0225, "mean_absolute_difference_as_percent_of_the_mean_size": 10.0, "mean_absolute_difference_in_changes_between_members_as_percent_of_their_mean_size": 7.7}, "PBEsol against r²SCAN": {"on_each_member's_sign": {"agree": 3, "disagree": 0, "too_close_to_tell": 1}, "on_each_pair's_order": {"agree": 6, "disagree": 0}, "mean_difference": -0.005, "mean_absolute_difference_as_percent_of_the_mean_size": 13.3, "mean_absolute_difference_in_changes_between_members_as_percent_of_their_mean_size": 12.7}}}]}